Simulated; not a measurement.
{"formula": "Y2O3", "space_group": "C2/m", "property": "infrared spectrum", "method": {"name": "r²SCAN, from the harmonic vibrations at Γ and the Born charges", "program": "dft", "known_error": "In our tests of r²SCAN on 200 measured infrared and Raman lines of 41 crystals, half of the frequencies were within 1.6% and nine in ten within 7%, soft ones worst, but no intensity was compared with a measurement."}, "notes": ["By symmetry, the optical modes are 14Ag + 7Bg, seen in Raman spectra alone; and 7Au + 14Bu, seen in infrared spectra alone.", "The lines are at their harmonic, transverse frequencies. Stability away from Γ wasn't calculated. Only some are described one by one, mostly the strongest. Intensities are areas, averaged over directions and for a mole of the formula as it's written. A relative one has the largest as 100, and is null where symmetry forbids the line. Brackets give the direction of the field that is absorbed. Only the main shares of the kinetic energy are given. A line with no motion named may still stretch bonds.", "The remaining notes are on the crystal's structure and ground state.", "A real form can lie above another if it is made at high pressure or temperature. DFT can also misrank two forms, as r²SCAN puts rutile above anatase, and hcp Co above bcc.", "The gap in r²SCAN is typically 20 to 30% too narrow, by our tests."], "caution": "Some of these results are doubtful; see the notes after them.", "values": {"infrared_active_lines": 21, "strongest_line_cm-1": 264, "its_intensity_km_per_mol": 831, "total_intensity_km_per_mol": 4322, "highest_polar_longitudinal_frequency_cm-1": 644, "lines": [{"frequency_cm-1": 92, "symmetry": "Bg", "relative_intensity": null, "raman_active": true, "kinetic_energy": "Y 88%"}, {"frequency_cm-1": 208, "symmetry": "Bu (⊥ b)", "relative_intensity": 30, "raman_active": false, "kinetic_energy": "Y 51%, O 49%"}, {"frequency_cm-1": 254, "symmetry": "Bu (⊥ b)", "relative_intensity": 26, "raman_active": false, "kinetic_energy": "Y 58%, O 42%"}, {"frequency_cm-1": 264, "symmetry": "Au (∥ b)", "relative_intensity": 100, "raman_active": false, "kinetic_energy": "O 87%", "motion": "stretches Y–O"}, {"frequency_cm-1": 277, "symmetry": "Bu (⊥ b)", "relative_intensity": 29, "raman_active": false, "kinetic_energy": "O 69%, Y 31%"}, {"frequency_cm-1": 299, "symmetry": "Bu (⊥ b)", "relative_intensity": 93, "raman_active": false, "kinetic_energy": "O 70%, Y 30%", "motion": "stretches Y–O"}, {"frequency_cm-1": 379, "symmetry": "Bu (⊥ b)", "relative_intensity": 74, "raman_active": false, "kinetic_energy": "O 84%, Y 16%", "motion": "stretches Y–O"}, {"frequency_cm-1": 405, "symmetry": "Au (∥ b)", "relative_intensity": 24, "raman_active": false, "kinetic_energy": "O 94%", "motion": "stretches Y–O"}, {"frequency_cm-1": 441, "symmetry": "Au (∥ b)", "relative_intensity": 23, "raman_active": false, "kinetic_energy": "O 94%", "motion": "stretches Y–O"}, {"frequency_cm-1": 612, "symmetry": "Ag", "relative_intensity": null, "raman_active": true, "kinetic_energy": "O 98%", "motion": "stretches Y–O"}], "all_absorbing_lines_cm-1": [94, 95, 134, 137, 159, 208, 254, 264, 277, 299, 304, 317, 367, 379, 405, 416, 441, 474, 530, 563, 602], "their_relative_intensities": [2, 15, 1, 4, 21, 30, 26, 100, 29, 93, 17, 2, 12, 74, 24, 12, 23, 16, 15, 4, 1]}, "structure": {"cell": {"a": 13.947, "b": 3.489, "c": 8.613, "beta": 100.2}, "sites": [["Y", "4i", 0.1353, 0, 0.4875], ["Y", "4i", 0.1906, 0, 0.137], ["Y", "4i", 0.4671, 0, 0.1866], ["O", "2a", 0, 0, 0], ["O", "4i", 0.0291, 0, 0.6569], ["O", "4i", 0.2934, 0, 0.3767], ["O", "4i", 0.3254, 0, 0.0302], ["O", "4i", 0.3724, 0, 0.7177]], "relaxed_in": "r²SCAN", "starting_structure": "a calculated one from the Materials Project"}, "ground_state": {"method": "r²SCAN", "program": "dft", "energy_above_hull_meV_per_atom": 34, "magnetic_order": "none"}, "notes_on_the_results": {"notes": ["The second strongest line, at 299 cm⁻¹, is 93% as strong as the strongest, so a small error could make them change places.", "The Born charges, as means over directions and each element's atoms, are 3.72 for Y and −2.48 for O.", "The remaining notes are on the crystal's structure and ground state.", "The crystal lies 34 meV per atom above another structure of this formula, a measured one (COD 1513300) in space group Ia-3."]}, "run_times": {"this_property": ["r²SCAN DFPT Γ-point phonons, permittivity and Born charges with their ground state (15 atoms, 60 k-points, 80-point k-mesh for the field's response in a reduced basis): 14 min on 16 vCPUs (AMD EPYC)."]}}